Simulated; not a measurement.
{"formula": "AgCdTeBr", "space_group": "R3m", "property": "spin–orbit splittings at the band edges", "method": {"name": "r²SCAN with spin–orbit coupling", "program": "dft", "known_error": "In our tests on 11 semiconductors with no atom heavier than tellurium, r²SCAN's split-off energies were typically 5% under the measured ones (in Carrier and Wei, arXiv:cond-mat/0403409), while its gaps are usually too narrow, and its spin splittings have had only one test against measurement (Sakano et al., arXiv:1205.3005)."}, "notes": ["The bands, and so the gap, were made self-consistent with spin–orbit coupling, with no atom moved.", "The remaining notes are on the crystal's structure and ground state.", "r²SCAN+rVV10 puts Cu's and Ag's filled d levels too high, so such a compound's gap is typically 0.6 to 1.1 eV too narrow, and can close.", "With spin–orbit coupling a gap in r²SCAN+rVV10 is usually too narrow, so it needn't be nearer the real one than the gap without."], "values": {"r²SCAN_gap_without_the_coupling_eV": 1.23, "r²SCAN_gap_with_the_coupling_eV": 0.99, "valence_top_at": "Γ", "conduction_bottom_at": "Γ", "valence_spin_splitting_meV": 0, "valence_spin_splitting_coefficient_α_eV_Å": "under 0.05", "conduction_spin_splitting_meV": 0, "conduction_spin_splitting_coefficient_α_eV_Å": 0.08}, "structure": {"cell": {"a": 4.548, "c": 21.746}, "sites": [["Ag", "3a", 0, 0, 0], ["Cd", "3a", 0, 0, 0.4977], ["Te", "3a", 0, 0, 0.1247], ["Br", "3a", 0, 0, 0.6235]], "relaxed_in": "r²SCAN+rVV10", "starting_structure": "a calculated one from the Alexandria database"}, "ground_state": {"method": "r²SCAN+rVV10", "program": "dft", "energy_above_hull_meV_per_atom": 112, "magnetic_order": "none"}, "notes_on_the_results": {"notes": ["Without the coupling, neither edge is a threefold level that lies clear of the other bands, so no split-off energy is given.", "Spins at the valence edge: the band's two branches lie within 1 meV of each other. Near Γ they have no splitting that is linear in k, or one with a coefficient under 0.05 eV Å. The fit gives about 0.044, which is too small to be resolved here.", "Spins at the conduction edge: the band's two branches lie within 1 meV of each other. Near Γ they part by 2αk, with a linear coefficient α of 0.08 eV Å across [0 0 1] and next to nothing along it. The spins circle round the point at right angles to k, in Rashba's pattern. Their component along any one axis makes up at most 50% of their squared length, with each direction of k weighted by its splitting squared. Rashba's pattern makes up 100% of the spins' squared length, with the same weights."]}, "run_times": {"this_property": ["r²SCAN single point, 2 runs (4 atoms): 7 s (108 k-points) and 12 s (320 k-points) on 4 vCPUs (Intel Xeon).", "r²SCAN single point with band energies, 2 runs (4 atoms, 108 k-points): 7 s (bands at 3 k-points) and 17 s (bands at 68 k-points) on 4 vCPUs (Intel Xeon).", "r²SCAN+SOC single point with band energies (4 atoms, 108 k-points, with a search for the band edges over many further k-points): 12 s on 16 vCPUs (Intel Xeon).", "Together these used 6.1 vCPU-minutes."]}}